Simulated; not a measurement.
{"formula": "MgZnSe2", "space_group": "P3m1", "property": "elastic stiffness", "method": {"name": "r²SCAN, from the stresses under strains of about 1% with the atoms relaxed, at 0 K", "program": "dft", "known_error": "In our tests of r²SCAN on semiconductors and insulators without moments, the bulk modulus was typically 6% from the measured one (167 crystals), and the shear modulus 4%, mostly too high (57)."}, "notes": ["The constants are the independent ones, in Voigt's notation, with x along a and y in the plane of a and b.", "The remaining notes are on the crystal's structure and ground state.", "The gap in r²SCAN is typically 20 to 30% too narrow, by our tests."], "caution": "The crystal's structure or ground state is in some doubt; see the notes after the results.", "values": {"bulk_modulus_GPa": null, "shear_modulus_GPa": null, "young_modulus_GPa": null, "poisson_ratio": null, "elastically_stable": false, "elastic_constants_GPa": {"C11": 59.5, "C12": 67.5, "C13": 26.5, "C33": 106, "C44": -7.0, "C14": -29.0}, "density_g_per_cm3": 4.57}, "structure": {"cell": {"a": 3.982, "c": 6.545}, "sites": [["Mg", "1a", 0, 0, 0], ["Zn", "1b", "1/3", "2/3", 0.4677], ["Se", "1b", "1/3", "2/3", 0.8312], ["Se", "1c", "2/3", "1/3", 0.311]], "relaxed_in": "r²SCAN", "starting_structure": "a calculated one from the Alexandria database"}, "ground_state": {"method": "r²SCAN", "program": "dft", "energy_above_hull_meV_per_atom": 95, "magnetic_order": "none"}, "notes_on_the_results": {"notes": ["The crystal is mechanically unstable, and has no moduli: a strain in the proportions ε₁ = 0.5, ε₂ = −0.5, ε₄ = 1 lowers its energy.", "The remaining notes are on the crystal's structure and ground state.", "Another structure of this formula, one from Alexandria in space group Pna2_1, lies 82 meV per atom below the crystal."]}, "run_times": {"this_property": ["r²SCAN relaxation in a fixed cell for the elastic constants, 5 runs (4 atoms, 243 k-points): from 8 s (1 step) to 28 s (5 steps) on 4 vCPUs (AMD EPYC), summing to 98 s."]}}